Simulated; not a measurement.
{"formula": "BiTiNbO6", "space_group": "P1", "property": "infrared spectrum", "method": {"name": "r²SCAN, from the harmonic vibrations at Γ and the Born charges", "program": "dft", "known_error": "In our tests of r²SCAN on 200 measured infrared and Raman lines of 41 crystals, half of the frequencies were within 1.6% and nine in ten within 7%, soft ones worst, but no intensity was compared with a measurement."}, "notes": ["By symmetry, the optical modes are 51A, seen in both Raman and infrared spectra.", "Only a few kinds of bond are examined in naming a mode's motion, so it may also stretch others.", "The lines are at their harmonic, transverse frequencies. Stability away from Γ wasn't calculated. Intensities are areas, averaged over directions and for a mole of the formula as it's written. A relative one has the largest as 100. Only the main shares of the kinetic energy are given.", "r²SCAN can greatly overstate the polar distortion of a salt of Pb or Bi, and the frequencies and the static permittivity may then be well off.", "The values leave out spin–orbit coupling.", "The remaining notes are on the crystal's structure and ground state.", "With spin–orbit coupling a gap in r²SCAN is usually too narrow, so it needn't be nearer the real one than the gap without."], "caution": "Some of these results are doubtful; see the notes after them.", "values": {"infrared_active_lines": 51, "strongest_line_cm-1": 531, "its_intensity_km_per_mol": 1671, "total_intensity_km_per_mol": 15592, "highest_polar_longitudinal_frequency_cm-1": 855, "lines": [{"frequency_cm-1": 67, "symmetry": "A", "relative_intensity": 4, "raman_active": true, "kinetic_energy": "Bi 81%"}, {"frequency_cm-1": 75, "symmetry": "A", "relative_intensity": 2, "raman_active": true, "kinetic_energy": "Bi 81%"}, {"frequency_cm-1": 75, "symmetry": "A", "relative_intensity": 3, "raman_active": true, "kinetic_energy": "Bi 76%"}, {"frequency_cm-1": 103, "symmetry": "A", "relative_intensity": 0, "raman_active": true, "kinetic_energy": "Bi 75%"}, {"frequency_cm-1": 116, "symmetry": "A", "relative_intensity": 16, "raman_active": true, "kinetic_energy": "Bi 46%, O 28%, Nb 21%"}, {"frequency_cm-1": 128, "symmetry": "A", "relative_intensity": 44, "raman_active": true, "kinetic_energy": "Bi 48%, O 36%"}, {"frequency_cm-1": 143, "symmetry": "A", "relative_intensity": 0, "raman_active": true, "kinetic_energy": "Ti 46%, Nb 35%, O 18%"}, {"frequency_cm-1": 147, "symmetry": "A", "relative_intensity": 0, "raman_active": true, "kinetic_energy": "O 49%, Nb 32%"}, {"frequency_cm-1": 153, "symmetry": "A", "relative_intensity": 0, "raman_active": true, "kinetic_energy": "O 58%, Nb 21%, Ti 17%"}, {"frequency_cm-1": 172, "symmetry": "A", "relative_intensity": 2, "raman_active": true, "kinetic_energy": "O 48%, Nb 44%"}, {"frequency_cm-1": 178, "symmetry": "A", "relative_intensity": 14, "raman_active": true, "kinetic_energy": "O 66%, Nb 23%"}, {"frequency_cm-1": 187, "symmetry": "A", "relative_intensity": 13, "raman_active": true, "kinetic_energy": "O 68%, Ti 16%"}, {"frequency_cm-1": 193, "symmetry": "A", "relative_intensity": 4, "raman_active": true, "kinetic_energy": "O 87%"}, {"frequency_cm-1": 198, "symmetry": "A", "relative_intensity": 50, "raman_active": true, "kinetic_energy": "O 80%"}, {"frequency_cm-1": 203, "symmetry": "A", "relative_intensity": 3, "raman_active": true, "kinetic_energy": "O 68%, Ti 22%"}, {"frequency_cm-1": 211, "symmetry": "A", "relative_intensity": 71, "raman_active": true, "kinetic_energy": "O 77%, Nb 17%"}, {"frequency_cm-1": 225, "symmetry": "A", "relative_intensity": 2, "raman_active": true, "kinetic_energy": "O 80%, Ti 16%"}, {"frequency_cm-1": 233, "symmetry": "A", "relative_intensity": 14, "raman_active": true, "kinetic_energy": "O 79%"}, {"frequency_cm-1": 246, "symmetry": "A", "relative_intensity": 39, "raman_active": true, "kinetic_energy": "O 77%"}, {"frequency_cm-1": 257, "symmetry": "A", "relative_intensity": 7, "raman_active": true, "kinetic_energy": "O 75%, Ti 17%"}, {"frequency_cm-1": 269, "symmetry": "A", "relative_intensity": 11, "raman_active": true, "kinetic_energy": "O 81%"}, {"frequency_cm-1": 272, "symmetry": "A", "relative_intensity": 4, "raman_active": true, "kinetic_energy": "O 76%, Nb 17%"}, {"frequency_cm-1": 285, "symmetry": "A", "relative_intensity": 1, "raman_active": true, "kinetic_energy": "O 63%, Ti 25%"}, {"frequency_cm-1": 292, "symmetry": "A", "relative_intensity": 1, "raman_active": true, "kinetic_energy": "O 62%, Nb 21%, Ti 16%"}, {"frequency_cm-1": 306, "symmetry": "A", "relative_intensity": 13, "raman_active": true, "kinetic_energy": "O 70%, Ti 26%"}, {"frequency_cm-1": 327, "symmetry": "A", "relative_intensity": 6, "raman_active": true, "kinetic_energy": "O 58%, Ti 22%, Nb 18%"}, {"frequency_cm-1": 342, "symmetry": "A", "relative_intensity": 6, "raman_active": true, "kinetic_energy": "O 91%"}, {"frequency_cm-1": 348, "symmetry": "A", "relative_intensity": 4, "raman_active": true, "kinetic_energy": "O 78%"}, {"frequency_cm-1": 364, "symmetry": "A", "relative_intensity": 27, "raman_active": true, "kinetic_energy": "O 84%"}, {"frequency_cm-1": 374, "symmetry": "A", "relative_intensity": 15, "raman_active": true, "kinetic_energy": "O 82%"}, {"frequency_cm-1": 381, "symmetry": "A", "relative_intensity": 5, "raman_active": true, "kinetic_energy": "O 86%"}, {"frequency_cm-1": 388, "symmetry": "A", "relative_intensity": 1, "raman_active": true, "kinetic_energy": "O 66%, Nb 30%"}, {"frequency_cm-1": 404, "symmetry": "A", "relative_intensity": 15, "raman_active": true, "kinetic_energy": "O 53%, Ti 33%"}, {"frequency_cm-1": 419, "symmetry": "A", "relative_intensity": 28, "raman_active": true, "kinetic_energy": "O 78%"}, {"frequency_cm-1": 440, "symmetry": "A", "relative_intensity": 81, "raman_active": true, "kinetic_energy": "O 67%, Ti 18%", "motion": "stretches Ti–O"}, {"frequency_cm-1": 449, "symmetry": "A", "relative_intensity": 17, "raman_active": true, "kinetic_energy": "O 86%"}, {"frequency_cm-1": 458, "symmetry": "A", "relative_intensity": 42, "raman_active": true, "kinetic_energy": "O 68%, Ti 26%"}, {"frequency_cm-1": 468, "symmetry": "A", "relative_intensity": 24, "raman_active": true, "kinetic_energy": "O 95%"}, {"frequency_cm-1": 484, "symmetry": "A", "relative_intensity": 24, "raman_active": true, "kinetic_energy": "O 89%"}, {"frequency_cm-1": 493, "symmetry": "A", "relative_intensity": 28, "raman_active": true, "kinetic_energy": "O 83%, Ti 15%", "motion": "stretches Nb–O"}, {"frequency_cm-1": 531, "symmetry": "A", "relative_intensity": 100, "raman_active": true, "kinetic_energy": "O 91%", "motion": "stretches Ti–O"}, {"frequency_cm-1": 545, "symmetry": "A", "relative_intensity": 63, "raman_active": true, "kinetic_energy": "O 81%, Ti 17%", "motion": "stretches Ti–O"}, {"frequency_cm-1": 608, "symmetry": "A", "relative_intensity": 30, "raman_active": true, "kinetic_energy": "O 91%", "motion": "stretches Nb–O and Ti–O"}, {"frequency_cm-1": 629, "symmetry": "A", "relative_intensity": 8, "raman_active": true, "kinetic_energy": "O 82%", "motion": "stretches Nb–O"}, {"frequency_cm-1": 638, "symmetry": "A", "relative_intensity": 11, "raman_active": true, "kinetic_energy": "O 97%", "motion": "stretches Nb–O"}, {"frequency_cm-1": 654, "symmetry": "A", "relative_intensity": 4, "raman_active": true, "kinetic_energy": "O 87%", "motion": "stretches Nb–O"}, {"frequency_cm-1": 680, "symmetry": "A", "relative_intensity": 12, "raman_active": true, "kinetic_energy": "O 85%", "motion": "stretches Nb–O"}, {"frequency_cm-1": 707, "symmetry": "A", "relative_intensity": 51, "raman_active": true, "kinetic_energy": "O 94%", "motion": "stretches Ti–O"}, {"frequency_cm-1": 772, "symmetry": "A", "relative_intensity": 3, "raman_active": true, "kinetic_energy": "O 95%", "motion": "stretches Ti–O"}, {"frequency_cm-1": 781, "symmetry": "A", "relative_intensity": 5, "raman_active": true, "kinetic_energy": "O 93%", "motion": "stretches Nb–O"}, {"frequency_cm-1": 853, "symmetry": "A", "relative_intensity": 0, "raman_active": true, "kinetic_energy": "O 98%", "motion": "stretches Nb–O"}]}, "structure": {"cell": {"a": 5.286, "b": 6.944, "c": 7.569, "alpha": 67.96, "beta": 69.97, "gamma": 81.75}, "sites": [["Bi", "1a", 0, 0, 0], ["Bi", "1a", 0.4645, 0.9902, 0.5027], ["Ti", "1a", 0.0103, 0.3565, 0.2367], ["Ti", "1a", 0.5243, 0.3655, 0.7208], ["Nb", "1a", 0.4336, 0.5996, 0.2819], ["Nb", "1a", 0.9295, 0.5887, 0.7968], ["O", "1a", 0.0111, 0.849, 0.7804], ["O", "1a", 0.1565, 0.6586, 0.1667], ["O", "1a", 0.1975, 0.3765, 0.9472], ["O", "1a", 0.2458, 0.5778, 0.5661], ["O", "1a", 0.2853, 0.2934, 0.3489], ["O", "1a", 0.4188, 0.1124, 0.739], ["O", "1a", 0.5664, 0.8641, 0.188], ["O", "1a", 0.6477, 0.6586, 0.6898], ["O", "1a", 0.7082, 0.4281, 0.4384], ["O", "1a", 0.7355, 0.5167, 0.0835], ["O", "1a", 0.7966, 0.2865, 0.8293], ["O", "1a", 0.8782, 0.0978, 0.3176]], "relaxed_in": "r²SCAN", "starting_structure": "a calculated one from the Materials Project"}, "ground_state": {"method": "r²SCAN", "program": "dft", "energy_above_hull_meV_per_atom": 10, "magnetic_order": "none"}, "notes_on_the_results": {"notes": ["The second strongest line, at 440 cm⁻¹, is 81% as strong as the strongest, so a small error could make them change places.", "The Born charges, as means over directions and each element's atoms, are 5.03 for Bi, 5.54 for Ti, 6.61 for Nb and −2.86 for O. A line's dipole needn't follow from the mean Born charges, since their principal values run from 4.04 to 5.99 for Bi, from 4.22 to 6.76 for Ti and from −5.69 to −0.85 for O.", "The remaining notes are on the crystal's structure and ground state.", "Without spin–orbit coupling, a wide gap in r²SCAN of an oxide of Bi is typically within about 10% of the measured edge of absorption."]}, "run_times": {"this_property": ["r²SCAN DFPT Γ-point phonons, permittivity and Born charges with their ground state (18 atoms, 72 k-points, further k-points of its own for the field's response): 7 s on one H100 GPU."]}}